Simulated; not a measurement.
{"subject": "Diffusion of one Ti adatom on bare AlN(10-10)", "series": ["Adatoms on bare AlN(10-10), in which the adatom changes", "Ti adatoms on bare faces of compounds and semiconductors, in which the substrate changes"], "substrate": "The cell has Al₄₈N₄₈ and one adatom, in 10.56 × 9.95 Å at 118°, and is 24.4 Å high. The slab was cut from the bulk crystal, with 4 bilayers and a bare, relaxed back. The lowest 2 are held. Its lattice constants are r²SCAN+rVV10's. The clean slab was relaxed in each semilocal method, also from one random shake, which found nothing lower by over 0.02 eV.", "method": {"r²SCAN+rVV10": "Plane-wave PAW in the DFT code, with a cutoff of 510 eV (the middle of a smooth one), 2 × 2 k-points centred on Γ, Gaussian smearing of 0.01 eV extrapolated to zero, and a dipole correction. Spin is collinear, with a free moment. Each site and saddle is converged to 0.03 eV/Å on DFT's own forces, and each saddle's DFT curvature along its path is negative or nearly zero, unless a doubt says otherwise. Forces had an SCF tolerance of 1e-6 eV an atom, which is looser than the default. Each energy had the default, and the program's search for lower electronic states.", "rev-vdW-DF2": "Converged in the same way in the same cell, with a cutoff of 510 eV. r²SCAN+rVV10's points didn't give its barriers, so it had a search of its own, from those paths.", "PBEsol": "Converged in the same way in the same cell, with a cutoff of 510 eV. Its points began at r²SCAN+rVV10's, and it had no search of its own for other sites or paths.", "HSE06+D3(BJ)": "Single points on r²SCAN+rVV10's structures, at 510 eV, with the search for lower electronic states. D3 has its published weights, under which its coefficients can jump along a path, so the barriers are HSE06's without it. Only each route's highest saddle was repeated.", "search": "The learned potential PET-MAD-S v1.6.0 and then PET-OMat-S v1.0.0, corrected to this case's 55 r²SCAN+rVV10 points, proposed the structures. From 14 unlike places it found 2 sites and traced 3 paths between sites. Exchange with the surface's atoms isn't covered. Every energy here is DFT's, but which sites a saddle joins, and the stability of each point in other directions, rest on that corrected potential. Routes that stop at a minimum beneath the surface weren't sought.", "left_out": "The energies have no zero-point or thermal part, and no spin–orbit coupling. The cell is neutral, and the surface has no defects but those named."}, "known_errors": ["Against 87 measured barriers on flat faces, mostly of metals, r²SCAN+rVV10's median error is 26% (0.08 eV), more often too high than too low, which misses our mark of 20%. Between cases that share an adatom or a substrate and differ by over 0.1 eV, it has the right order in 169 of 186 pairs, with a mean error of 47% of the mean difference. The measurements have errors too, and those of different laboratories sometimes differ severalfold. Only 9 of them aren't on metals (Ge(001), Si(001), TiO2(110), graphene), and there the median error is 31% (0.09 eV), or 26% in PBEsol.", "Against 26 measured adsorption energies of metal atoms, nearly all on metals, r²SCAN+rVV10's median error is 26% (0.53 eV; always guessing the measured median gives 15%), and it binds too strongly in 21. That misses our mark of 10%.", "A harder search from other starts, begun on another potential, was made for 19 random cases of this sort (4 slower ones, on the less symmetric faces above all, had not ended, and may do worse). It changed 1 of 18 barriers by over 0.03 eV (+0.12 eV), and 3 more had a value in only one of the searches. Rearranged structures are only met by chance, and it met one over 0.1 eV below the usual search's lowest in 4 of those cases. In one its lowest site was 0.1 eV (3%) lower.", "Thicker or wider slabs of this sort weren't tried with an adatom."], "meanings": "An adsorption energy is from the clean slab and the free atom, and is negative where the atom binds. A barrier for hopping is the highest saddle on the lowest route that was found from the adatom's lowest site to a copy of it, less that site's energy. A structure counts as rearranged, and not as a site, if an atom of the slab has left its place, or if the adatom lies over 2 Å below where it would touch the slab from above (by covalent radii).", "doubts": ["Some of these results are doubtful; see the notes after them."], "energies_eV": {"barrier for hopping, in the easiest direction": {"r²SCAN+rVV10": 0.78, "rev-vdW-DF2": 0.827, "PBEsol": 0.969, "HSE06": 0.675}, "barrier for hopping, in any other direction": {"r²SCAN+rVV10": 2.17, "rev-vdW-DF2": 2.625, "PBEsol": 2.856, "HSE06": 2.064}, "adsorption energy": {"r²SCAN+rVV10": -3.651, "rev-vdW-DF2": -4.045, "PBEsol": -4.357, "HSE06+D3(BJ)": -3.547}, "adsorption energy in the rearranged structure": {"r²SCAN+rVV10": -4.131}}, "agreement_between_methods": ["The barrier for hopping spans 0.294 eV among these 4 methods, or 36% of their mean size.", "The adsorption energy spans 0.810 eV among these 4 methods, or 21% of their mean size.", "They agree on the sign of each energy that more than one of them gives."], "rates_per_second": {"about": "At 25, 100, 250 and 400 °C, for crossing one copy of that saddle from the site that its barrier counts from, by transition-state theory with no tunnelling or recrossing. Every method takes r²SCAN+rVV10's prefactors, which treat the adatom alone, on a held slab, as a quantum harmonic oscillator. The prefactors haven't been checked against measurements, and an error of 0.1 eV in a barrier changes a rate 49-fold at 25 °C and 5.6-fold at 400 °C.", "hopping, in the easiest direction": {"prefactor": "8.8e12, 8.8e12, 8.8e12, 8.7e12 (from vibrations of 5.2, 6.2 and 8.6 THz at the site, and 2.8 and 11.2 THz across the saddle)", "r²SCAN+rVV10": "5.8e-1, 2.6e2, 2.7e5, 1.3e7", "rev-vdW-DF2": "9.2e-2, 5.9e1, 9.4e4, 5.6e6", "PBEsol": "3.7e-4, 7.2e-1, 4.0e3, 4.9e5", "HSE06": "3.4e1, 6.7e3, 2.8e6, 7.7e7", "fastest_over_slowest": "9.3e4, 9.3e3, 6.8e2, 1.6e2"}, "hopping, in any other direction": {"prefactor": "2.4e13, 2.3e13, 2.2e13, 2.2e13 (from vibrations of 5.2, 6.2 and 8.6 THz at the site, and 3.1 and 4.2 THz across the saddle)", "r²SCAN+rVV10": "5.0e-24, 1.1e-16, 2.8e-8, 1.2e-3", "rev-vdW-DF2": "1.0e-31, 8.2e-23, 1.1e-12, 4.9e-7", "PBEsol": "1.3e-35, 6.2e-26, 6.8e-15, 9.1e-9", "HSE06": "3.1e-22, 3.1e-15, 2.9e-7, 7.7e-3", "fastest_over_slowest": "2.4e13, 5.0e10, 4.3e7, 8.5e5"}}, "routes_in_r²SCAN+rVV10": {"barrier for hopping, in the easiest direction": "The route runs along [1-210]. On the corrected potential the route has 2 moves, of 1.6 and 1.7 Å, and advances by (-2.7, -1.5) Å.", "barrier for hopping, in any other direction": "The route runs across [1-210]. On the corrected potential the route has 2 moves, of 4.6 and 1.6 Å, and advances by (2.3, -4.4) Å."}, "sites_and_saddles_in_r²SCAN+rVV10": {"lowest site": {"nearest_neighbours_A": "2 N at 2.02, 1 Al at 2.61, 2 Al at 2.64", "height_over_the_clean_slab's_outermost_atom_A": 1.49, "most_displaced_atom_of_the_slab": "Al, by 0.33 Å", "adatom's_Bader_charge_e": 0.84, "adatom's_Hirshfeld_moment_muB": 1.33, "cell's_moment_muB": 2.0, "highest_filled_and_lowest_empty_level_at_the_sampled_k_points_from_the_vacuum_eV": {"r²SCAN+rVV10": [-3.86, -2.65], "HSE06+D3(BJ)": [-3.98, -2.33]}, "atoms_around_the_adatom_A": "Ti 0.00 0.00 0.00; N -1.39 -0.44 -1.40; N 1.14 0.91 -1.40; Al -0.41 0.78 -2.46; Al -0.49 -2.16 -1.43; Al 2.07 -0.80 -1.43; N 1.07 -2.00 -2.45; N -1.30 2.43 -2.39; Al -3.09 -0.73 -2.21; Al 2.32 2.16 -2.21; Al -3.00 2.34 -1.69; Al -0.28 3.80 -1.69"}, "saddle of the hop in the easiest direction": {"energy_over_the_lowest_site_eV": 0.78, "nearest_neighbours_A": "1 N at 1.80", "height_over_the_clean_slab's_outermost_atom_A": 1.69, "most_displaced_atom_of_the_slab": "Al, by 0.38 Å", "adatom's_Bader_charge_e": 0.83, "adatom's_Hirshfeld_moment_muB": 0.87, "highest_filled_and_lowest_empty_level_at_the_sampled_k_points_from_the_vacuum_eV": {"r²SCAN+rVV10": [-3.58, -2.88], "HSE06+D3(BJ)": [-3.69, -2.34]}, "adatom's_rough_share_of_the_motion_along_the_path": 0.96, "atoms_around_the_adatom_A": "Ti 0.00 0.00 0.00; N 0.16 -0.31 -1.76; Al 1.08 -2.05 -1.59; Al 1.28 1.00 -2.56; Al -1.56 -0.52 -2.56; Al -1.34 2.48 -1.64; N 2.87 1.14 -1.68; N -2.56 -1.76 -1.68; N 0.34 2.62 -2.55; N -2.38 1.17 -2.55; N 2.68 -1.78 -2.53; N -0.03 -3.22 -2.53; Al 3.70 -0.41 -1.88; Al -1.73 -3.32 -1.88"}, "saddle of the hop in another direction": {"energy_over_the_lowest_site_eV": 2.17, "nearest_neighbours_A": "2 Al at 2.77", "height_over_the_clean_slab's_outermost_atom_A": 2.1, "most_displaced_atom_of_the_slab": "Al, by 0.07 Å", "adatom's_Bader_charge_e": 0.31, "adatom's_Hirshfeld_moment_muB": 3.13, "cell's_moment_muB": 4.0, "highest_filled_and_lowest_empty_level_at_the_sampled_k_points_from_the_vacuum_eV": {"r²SCAN+rVV10": [-3.91, -2.57], "HSE06+D3(BJ)": [-4.16, -2.51]}, "adatom's_rough_share_of_the_motion_along_the_path": 0.95, "atoms_around_the_adatom_A": "Ti 0.00 0.00 0.00; Al -1.58 -0.39 -2.24; Al 1.20 1.10 -2.24; N 0.15 -0.27 -2.94; N -2.39 1.19 -2.09; N 0.34 2.65 -2.09; Al 1.04 -1.94 -2.87; N -0.05 -3.19 -2.09; N 2.68 -1.73 -2.09; Al -1.30 2.43 -2.87"}, "rearranged structure": {"energy_over_the_lowest_site_eV": -0.48, "nearest_neighbours_A": "1 N at 1.81, 1 N at 1.94, 1 N at 1.98", "height_over_the_clean_slab's_outermost_atom_A": 0.11, "most_displaced_atom_of_the_slab": "Al, by 3.94 Å, with its neighbours 1 N at 2.07, 1 N at 2.09, 1 Al at 2.59, 1 Al at 2.73, 1 Al at 2.83 Å", "adatom's_Bader_charge_e": 1.67, "adatom's_Hirshfeld_moment_muB": 0.63, "highest_filled_and_lowest_empty_level_at_the_sampled_k_points_from_the_vacuum_eV": {"r²SCAN+rVV10": [-4.55, -3.47]}, "atoms_around_the_adatom_A": "Ti 0.00 0.00 0.00; N -0.89 1.57 -0.15; N 1.63 0.24 -1.03; N -1.19 -1.29 -0.91; N 1.44 -2.60 -0.13; Al 0.15 2.90 -0.93; Al 2.61 1.58 -0.22; Al 2.48 -1.42 -1.13; Al -0.25 -2.94 -0.87; Al -2.60 1.44 -0.86; Al -1.45 -0.70 -2.74; Al 1.27 0.78 -2.81; Al -2.91 -1.36 -0.27; N 1.76 3.13 -0.12; Al 2.71 -2.00 1.39; N 0.19 -0.51 -3.64; N 0.39 2.43 -2.78; N -3.72 0.20 -0.09; N -2.35 0.96 -2.73"}}, "in_the_other_searches": {"rev-vdW-DF2": {"lowest site": {"nearest_neighbours_A": "2 N at 1.98, 1 Al at 2.59, 2 Al at 2.65", "size_of_the_adatom's_moment_muB": 1.24}, "saddle of the easiest hop": {"nearest_neighbours_A": "1 N at 1.84, 1 Al at 2.60", "size_of_the_adatom's_moment_muB": 1.73}}}, "clean_surface": {"band_edges_on_a_Γ_centred_2x2_mesh_from_the_vacuum_eV": {"r²SCAN+rVV10": [-5.83, -2.68], "HSE06+D3(BJ)": [-6.3, -2.43]}, "the_same_at_the_k_points_of_the_adatom's_runs,_which_can_miss_the_edges": {"r²SCAN+rVV10": [-5.83, -2.68], "HSE06+D3(BJ)": [-6.3, -2.43]}}, "free_atom": {"moment_muB": {"r²SCAN+rVV10": 4.0, "rev-vdW-DF2": 3.5, "PBEsol": 4.0, "HSE06+D3(BJ)": 2.0}, "note": "Each is that method's lowest state, while the real atom has 2 unpaired electrons (by ASE's table)."}, "notes_on_the_results": {"doubts": ["The search met a structure in which the atom has gone beneath the surface, or displaced or reacted with its atoms, and which is 0.48 eV lower in r²SCAN+rVV10 and 0.71 eV lower in rev-vdW-DF2. So any barriers are those of a metastable adatom, and the barrier to that structure, which wasn't calculated, may be lower.", "For the saddle of the hop in the easiest direction, the program warned in HSE06+D3(BJ) of changed filling.", "For the saddle of the hop in the easiest direction, the program warned in HSE06+D3(BJ) that it couldn't confirm the electronic state as the lowest.", "In r²SCAN+rVV10 and HSE06+D3(BJ) the spin differs between a site and its saddle. The barrier assumes that it changes freely, and a crossing of the two states elsewhere on the path could lie higher.", "In r²SCAN+rVV10, rev-vdW-DF2, PBEsol and HSE06+D3(BJ) the spin differs between a site and its saddle. The barrier assumes that it changes freely, and a crossing of the two states elsewhere on the path could lie higher."]}, "run_times": ["r²SCAN+rVV10 relaxation of a clean slab (96 atoms): 56 s on 16 vCPUs (AMD EPYC).", "search for sites and paths on the learned potential PET-MAD-S v1.6.0 (97 atoms): 193 s on 8 vCPUs (AMD EPYC).", "r²SCAN+rVV10 single points that steer the search in the DFT code, 10 runs (97 atoms): 128 to 429 s each on 16 vCPUs (AMD EPYC, AMD EPYC 9755, Intel Xeon).", "search for sites and paths on the learned potential PET-OMat-S v1.0.0, corrected to the DFT points so far, 6 runs (97 atoms): 195 to 540 s each on 8 vCPUs (AMD EPYC, Intel Xeon).", "r²SCAN+rVV10 points that settle a minimum, and its search for lower states, in the DFT code, 3 runs (97 atoms): 216 to 578 s each on 16 vCPUs (AMD EPYC, Intel Xeon 6975P-C).", "r²SCAN+rVV10 points that settle a saddle, and its search for lower states, in the DFT code, 2 runs (97 atoms): 675 to 2,210 s each on 16 vCPUs (Intel Xeon, Intel Xeon 6975P-C).", "r²SCAN+rVV10 single point of a clean slab, with the search for lower states, in the DFT code (96 atoms): 42 s on 16 vCPUs (AMD EPYC).", "r²SCAN+rVV10 states of a free atom in the DFT code (1 atoms): 75 s on 8 vCPUs (AMD EPYC).", "r²SCAN+rVV10 single point of a clean slab, for its band edges, in the DFT code (96 atoms): 10 s on one H200.", "r²SCAN+rVV10 single points for the adatom's vibrations in the DFT code, 3 runs (97 atoms): 167 to 403 s each on 16 vCPUs (AMD EPYC, Intel Xeon 6975P-C).", "rev-vdW-DF2 relaxation of a clean slab, 2 runs (96 atoms): 24 to 69 s each on 16 vCPUs (AMD EPYC).", "rev-vdW-DF2 single point of a clean slab, with the search for lower states, in the DFT code (96 atoms): 47 s on 16 vCPUs (AMD EPYC).", "rev-vdW-DF2 states of a free atom in the DFT code (1 atoms): 124 s on 8 vCPUs (AMD EPYC).", "rev-vdW-DF2 points that settle a minimum, and its search for lower states, in the DFT code, 2 runs (97 atoms): 239 to 329 s each on 16 vCPUs (AMD EPYC, Intel Xeon).", "rev-vdW-DF2 points that settle a saddle, and its search for lower states, in the DFT code, 2 runs (97 atoms): 173 to 715 s each on 16 vCPUs (AMD EPYC, Intel Xeon 6975P-C).", "rev-vdW-DF2 single points that steer the search in the DFT code, 4 runs (97 atoms): 64 to 173 s each on 16 vCPUs (AMD EPYC, Intel Xeon, Intel Xeon 6975P-C).", "PBEsol relaxation of a clean slab, 2 runs (96 atoms): 17 to 50 s each on 16 vCPUs (AMD EPYC).", "PBEsol single point of a clean slab, with the search for lower states, in the DFT code (96 atoms): 44 s on 16 vCPUs (AMD EPYC).", "PBEsol states of a free atom in the DFT code (1 atoms): 69 s on 8 vCPUs (AMD EPYC).", "PBEsol points that settle a minimum, and its search for lower states, in the DFT code (97 atoms): 485 s on 16 vCPUs (Intel Xeon).", "PBEsol points that settle a saddle, and its search for lower states, in the DFT code, 2 runs (97 atoms): 168 to 389 s each on 16 vCPUs (AMD EPYC, Intel Xeon 6975P-C).", "HSE06+D3(BJ) single point of a clean slab, with the search for lower states, in the DFT code (96 atoms): 28 s on one H100.", "HSE06+D3(BJ) states of a free atom in the DFT code (1 atoms): 41 s on 8 vCPUs (AMD EPYC).", "HSE06+D3(BJ) single point of a clean slab, for its band edges, in the DFT code (96 atoms): 8 s on one H100.", "HSE06+D3(BJ) single points, with the search for lower states, in the DFT code (97 atoms): 116 s on one H100."]}